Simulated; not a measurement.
{"formula": "BaLu2Se4", "space_group": "Pnma", "property": "orbital make-up of the electronic states", "method": {"name": "r²SCAN+rVV10, with Löwdin's projections of the states", "program": "our DFT code", "known_error": "In our tests on 61 crystals, our DFT code and VASP agreed within 0.05 eV on a centre and 1 point on a share nine times in ten, but another choice of orbitals often changes a share by 10 to 60% of itself, and typically moves a centre by 0.1 eV, or by 0.3 for an early metal's d and 0.7 for a metal's p."}, "notes": ["Our DFT code projects the states on free atoms' orbitals, made orthogonal by Löwdin's method, and our own script averages over energy, so counts and shares are approximate.", "A shell's centre is the mean energy of the middle 80% of its filled states, over all its element's atoms, and its marks are the means around their 10% and 90% points. Its count includes its share of the bonds, so a formally empty shell has one too.", "Energies are from the valence-band top, and states are counted down to −12 eV, or −17 for Ba 5p, Lu 5d and Se 4p. A shell may have gaps between its marks, so its centre is a mean and needn't be a level. Weight in a distant band can pull a mark far out, and the centre too.", "The shares of the highest filled and the lowest empty state are means over any states that are degenerate with them. Those within 0.3 eV can differ, since a flatter band nearby can outweigh that state.", "The rest of the states lies in shells that aren't named, such as most elements' outer s, or in no orbital, as between the atoms. Most metals' empty p shells aren't projected on, so their neighbours' counts and shares take in part of that weight.", "The empty d shell of Ba is projected on for the shares, and not for the counts.", "The d shells of Ba and Lu are wide enough to take in part of the neighbours' states, so their weight in the filled states can be too high.", "r²SCAN puts Lu's filled 4f levels too high, so their centre is too shallow.", "These states are calculated without spin–orbit coupling, which would split Ba 5p, Lu 4f and Se 4p.", "The remaining notes are on the crystal's structure and ground state.", "The gap in r²SCAN+rVV10 is typically 20 to 30% too narrow, by our tests."], "values": {"filled_shells": {"Ba 5p": {"electrons_per_atom": 6.0, "centre_eV": -12.54, "lower_mark_eV": -13.2, "upper_mark_eV": -11.6}, "Lu 5d": {"electrons_per_atom": 1.8, "centre_eV": null, "lower_mark_eV": null, "upper_mark_eV": -1.2}, "Lu 4f": {"electrons_per_atom": 14.0, "centre_eV": -4.37, "lower_mark_eV": -4.5, "upper_mark_eV": -4.3}, "Se 4p": {"electrons_per_atom": 4.9, "centre_eV": -2.02, "lower_mark_eV": -3.5, "upper_mark_eV": -0.8}}, "shares_within_0.3_eV_of_the_valence_band_top_percent": {"Se 4p": 92, "Lu 5d": 3, "Lu 4f": 1, "Ba 5d": 1, "the rest": 2}, "shares_within_0.3_eV_of_the_conduction_band_bottom_percent": {"Lu 5d": 51, "Ba 5d": 36, "Se 4p": 4, "the rest": 9}, "shares_of_the_highest_filled_state_percent": {"Se 4p": 94, "Lu 5d": 2, "Lu 4f": 1, "the rest": 2}, "shares_of_the_lowest_empty_state_percent": {"Lu 5d": 52, "Ba 5d": 37, "Se 4p": 2, "the rest": 9}}, "structure": {"cell": {"a": 12.615, "b": 4.099, "c": 14.857}, "sites": [["Ba", "4c", 0.2396, 0.25, 0.1661], ["Lu", "4c", 0.0618, 0.25, 0.3914], ["Lu", "4c", 0.0797, 0.25, 0.901], ["Se", "4c", 0.0859, 0.25, 0.5759], ["Se", "4c", 0.2947, 0.25, 0.8426], ["Se", "4c", 0.3761, 0.25, 0.5252], ["Se", "4c", 0.4745, 0.25, 0.2834]], "relaxed_in": "r²SCAN+rVV10", "starting_structure": "a measured one from the Crystallography Open Database"}, "ground_state": {"method": "r²SCAN+rVV10", "program": "our DFT code", "energy_above_hull_meV_per_atom": 0, "magnetic_order": "none"}, "notes_on_the_results": {"notes": ["Part of Lu 5d lies far down, among the s bands, which pull its lower mark down to −12.0 eV, and can pull its centre too, which comes out at −3.56 eV, so neither is given as a value.", "The highest energy at which Ba 5p holds most of the states is −12.27 eV, with no empty range between that and the next filled states."]}, "run_times": {"this_property": ["Our DFT code, r²SCAN+rVV10 single point with density of states, 2 runs (28 atoms, 54 k-points, 280-point k-mesh for the density of states): 3.0 to 3.6 min each on 16 vCPUs (AMD EPYC).", "Of these, the runs added for the analysis of the shells (methods run: r²SCAN+rVV10) used 49 vCPU-minutes.", "Of these, the runs added for the analysis of the band edges (methods run: r²SCAN+rVV10) used 57 vCPU-minutes.", "A calculation may also rest on runs that weren't added for it."]}}